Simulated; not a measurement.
{"formula": "Hg2Cr2TiS6", "space_group": "C2/m", "property": "relaxed structure and formation energy", "method": {"name": "r²SCAN+rVV10", "program": "dft"}, "notes": ["A learned potential took the relaxation's first steps, and DFT finished it. No distortion of lower symmetry was looked for, except any that an order of spins or orbitals brings, so the crystal may be unstable against one.", "The values with spin–orbit coupling rest on a further run, with no atom moved and the spins started along c. All the others leave it out.", "The hull is built from a list of measured and predicted phases of these elements, in the same method. Most of those were relaxed by a learned potential and then loosely by DFT, which in a few left the potential's cell as it was.", "In our tests the cohesive energies of 22 transition metals missed by 0.4 eV per atom on average, and a compound carries its elements' errors in proportion.", "The states at the Fermi level are averaged over about 0.1 eV.", "A label such as S1 counts that element's sites, in the structure's order.", "Our list of phases has no other structure of this formula, so none was compared.", "Without a U, r²SCAN+rVV10 can turn an insulating sulfide or selenide with moments into a metal, as r²SCAN did GaV₄S₈ in our tests, though most such metals had no gap in HSE06 either.", "r²SCAN+rVV10 can give a metal moments that are too large, or that the real one lacks, and can choose the wrong order."], "caution": "Some of these results are doubtful; see the notes after them.", "structure": {"cell": {"a": 5.977, "b": 10.322, "c": 7.531, "beta": 86.83}, "sites": [["Hg", "4g", 0, 0.1344, 0], ["Cr", "4h", 0, 0.3425, 0.5], ["Ti", "2c", 0, 0, 0.5], ["S", "4i", 0.3443, 0, 0.313], ["S", "8j", 0.1572, 0.1725, 0.675]], "relaxed_in": "r²SCAN+rVV10", "before_relaxation": {"source": "a calculated one from the Alexandria database", "space_group": "C2/m", "cell": {"a": 5.716, "b": 9.895, "c": 9.307, "beta": 102.39}, "sites": [["Hg", "4g", 0, 0.1666, 0], ["Cr", "4h", 0, 0.3337, 0.5], ["Ti", "2c", 0, 0, 0.5], ["S", "4i", 0.288, 0, 0.3437], ["S", "8j", 0.226, 0.1716, 0.6559]]}}, "values": {"formation_energy_eV_per_atom": -0.842, "energy_above_hull_meV_per_atom": 126, "cohesive_energy_eV_per_atom": 3.78, "band_gap_eV": 0.0, "states_at_fermi_level_per_eV_per_atom": 0.18, "unenhanced_sommerfeld_coefficient_mJ_per_K2_per_mol_of_atoms": 0.42, "density_g_per_cm3": 5.34, "volume_Å3_per_atom": 21.08, "magnetic_order": "antiferromagnetic", "kind_of_order_is_decided_in_this_method": true, "net_moment_μB_per_formula_unit": 0.0, "formation_energy_with_spin_orbit_eV_per_atom": -0.838, "band_gap_with_spin_orbit_eV": 0.0, "states_at_fermi_level_with_spin_orbit_per_eV_per_atom": 0.18, "dimensions_of_bonding": 3, "is_polar": false, "nearest_neighbours_Å": {"Cr–S": 2.37, "Ti–S": 2.43, "Hg–S": 2.6}, "neighbours": {"Hg": "2 S at 2.60 Å and 1 Hg at 2.78 Å [2 more S at 3.50 Å]", "Cr": "6 S (2 at 2.37, 2 at 2.38 and 2 at 2.42 Å) [CrS₆ octahedron, angles 85 to 94°]", "Ti": "6 S at 2.43 Å [TiS₆ octahedron, angles 86 to 94°]", "S1": "2 Cr at 2.37 Å and 1 Ti at 2.43 Å", "S2": "2 Cr at 2.38 and 2.42 Å, 1 Ti at 2.43 Å and 1 Hg at 2.60 Å"}, "shortest_distances_of_other_pairs_Å": {"Cr–Cr": 3.25, "Cr–Ti": 3.4}, "lowest_mixture_of_other_formulas": [{"formula": "HgCr2S4", "space_group": "Fd-3m", "share_of_atoms": 0.636, "formation_energy_eV_per_atom": -0.862, "structure_is_from": "the Materials Project"}, {"formula": "Hg5Ti4S8", "space_group": "P-1", "share_of_atoms": 0.309, "formation_energy_eV_per_atom": -1.091, "structure_is_from": "our own calculations"}, {"formula": "TiS2", "space_group": "P-3m1", "share_of_atoms": 0.054, "formation_energy_eV_per_atom": -1.515, "structure_is_from": "the Materials Project"}], "energy_above_that_mixture_meV_per_atom": 126}, "notes_on_the_results": {"notes": ["The crystal's relaxation moved far from the starting structure.", "Through its 6 S, Cr shares edges with 3 Cr and 3 Ti. Through its 6 S, Ti shares edges with 6 Cr. That count leaves out Hg.", "The crystal's strongest bonds, judged by their lengths, formed layers before its relaxation, and now form a three-dimensional network. A bond that joins them, Hg–S, has shortened from 3.70 to 2.60 Å.", "The formation energy is relative to solid Hg, antiferromagnetic bcc Cr, ω-Ti (lower in r²SCAN+rVV10 than its usual form) and orthorhombic S₈."], "on_the_method": {"known_error": "On compounds with a large volume per atom in our tests, it missed measured formation enthalpies by 0.06 eV per atom and volumes by 1.7% on average. Its competing phases and elements may have used any of our builds. Put on one zero, their energies agreed within 0.13 meV per atom in nine of ten, but about one magnetic run in fifty ended in another state."}}, "run_times": {"relaxation_and_ground_state": ["The learned potential PET-OMat, first guess at the structure, which DFT may not use (11 atoms): 11 s on 4 vCPUs (AMD EPYC).", "r²SCAN+rVV10 single point, 2 runs (11 atoms): 11 s (144 k-points, light settings) and 16 s (40 k-points, spin-polarised) on 4 vCPUs (Intel Xeon).", "r²SCAN+rVV10 single point, 23 runs (spin-polarised): from 4 s (11 atoms, 144 k-points, light settings) to 68 s (22 atoms, 216 k-points) on 16 vCPUs, summing to 8.1 min.", "r²SCAN+rVV10 relaxation, 3 runs (spin-polarised): from 16 s (11 atoms, 160 k-points, 6 steps) to 78 s (22 atoms, 80 k-points, 7 steps) on 16 vCPUs, summing to 2.6 min.", "r²SCAN+rVV10 single point with band energies (22 atoms, 216 k-points, bands at 173 k-points, spin-polarised): 1.8 min on 16 vCPUs (Intel Xeon).", "r²SCAN+rVV10 single point with density of states (22 atoms, 40 k-points, 320-point k-mesh for the density of states, spin-polarised): 61 s on 16 vCPUs (Intel Xeon).", "r²SCAN+rVV10+SOC single point with density of states (22 atoms, 40 k-points, 320-point k-mesh for the density of states): 2.8 min on 16 vCPUs (Intel Xeon).", "Together these used 4.4 vCPU-hours."]}}